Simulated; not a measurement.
{"formula": "Pb5Zr2Ti3O15", "space_group": "Pmm2", "property": "dielectric response", "method": {"name": "r²SCAN perturbation theory, at 0 K", "program": "dft", "known_error": "In our tests of r²SCAN on salts of Pb or Bi, without spin–orbit coupling, no electronic permittivity under 10 was compared with a measurement."}, "notes": ["r²SCAN can greatly overstate the polar distortion of a salt of Pb or Bi, and the frequencies and the static permittivity may then be well off.", "The indices and the reflectance, at normal incidence, hold well below the gap and above the vibrations, and the polarisability is by Clausius and Mossotti's relation. A single permittivity is a mean over directions, and the single index and the reflectance follow from the mean electronic permittivity. The principal indices are listed lowest first, and the birefringence is their spread.", "Tensors have x along a and y in the plane of a and b, and a Born tensor is that of the atom at its site's listed position, with a row for each direction of the field. An element's sites are numbered in the structure's order.", "The listed frequencies are harmonic, at Γ and transverse, with each degenerate set given once. Stability away from Γ wasn't calculated.", "The remaining notes are on the crystal's structure and ground state.", "The gap in r²SCAN is typically 20 to 30% too narrow, by our tests."], "caution": "Some of these results are doubtful; see the notes after them.", "structure": {"cell": {"a": 3.986, "b": 19.749, "c": 4.356}, "sites": [["Pb", "1a", 0, 0, 0], ["Pb", "2g", 0, 0.2096, -0.0001], ["Pb", "2g", 0, 0.4034, -0.0016], ["Zr", "2h", 0.5, 0.1049, 0.4406], ["Ti", "1d", 0.5, 0.5, 0.447], ["Ti", "2h", 0.5, 0.3066, 0.4475], ["O", "1b", 0, 0.5, 0.3573], ["O", "1c", 0.5, 0, 0.3588], ["O", "1d", 0.5, 0.5, 0.8467], ["O", "2g", 0, 0.1051, 0.3404], ["O", "2g", 0, 0.3064, 0.3561], ["O", "2h", 0.5, 0.1039, 0.89], ["O", "2h", 0.5, 0.2108, 0.3495], ["O", "2h", 0.5, 0.3062, 0.8479], ["O", "2h", 0.5, 0.4034, 0.3455]], "relaxed_in": "r²SCAN", "starting_structure": "a calculated one from the Materials Project"}, "values": {"static_permittivity": null, "electronic_permittivity": 5.81, "ionic_permittivity": null, "refractive_index": 2.41, "principal_refractive_indices": [2.366, 2.427, 2.438], "birefringence": 0.071, "reflectance_below_the_gap": 0.171, "electronic_polarisability_Å3_per_formula_unit": 50.4, "static_permittivity_tensor": null, "electronic_permittivity_tensor": [[5.89, 0, 0], [0, 5.94, 0], [0, 0, 5.6]], "born_charges_e": [{"site": "Pb1", "mean": 3.62, "tensor": [[3.89, 0, 0], [0, 4.1, 0], [0, 0, 2.86]]}, {"site": "Pb2", "mean": 3.53, "tensor": [[3.73, 0, 0], [0, 3.81, 0.09], [0, -0.17, 3.05]]}, {"site": "Pb3", "mean": 3.47, "tensor": [[3.62, 0, 0], [0, 3.49, 0], [0, -0.02, 3.28]]}, {"site": "Zr", "mean": 5.65, "tensor": [[5.59, 0, 0], [0, 5.72, -0.04], [0, 0.07, 5.64]]}, {"site": "Ti1", "mean": 5.3, "tensor": [[5.45, 0, 0], [0, 5.51, 0], [0, 0, 4.94]]}, {"site": "Ti2", "mean": 5.27, "tensor": [[5.41, 0, 0], [0, 5.45, -0.01], [0, 0.1, 4.94]]}, {"site": "O1", "mean": -3.06, "tensor": [[-4.47, 0, 0], [0, -2.57, 0], [0, 0, -2.13]]}, {"site": "O2", "mean": -3.11, "tensor": [[-2.66, 0, 0], [0, -4.49, 0], [0, 0, -2.19]]}, {"site": "O3", "mean": -2.63, "tensor": [[-1.99, 0, 0], [0, -1.77, 0], [0, 0, -4.13]]}, {"site": "O4", "mean": -3.12, "tensor": [[-4.5, 0, 0], [0, -2.79, -0.03], [0, 0.01, -2.06]]}, {"site": "O5", "mean": -3.05, "tensor": [[-4.45, 0, 0], [0, -2.59, -0.05], [0, 0.01, -2.1]]}, {"site": "O6", "mean": -2.98, "tensor": [[-2.22, 0, 0], [0, -2.49, 0.03], [0, 0.03, -4.22]]}, {"site": "O7", "mean": -3.09, "tensor": [[-2.67, 0, 0], [0, -4.55, -0.21], [0, -0.2, -2.06]]}, {"site": "O8", "mean": -2.65, "tensor": [[-2.0, 0, 0], [0, -1.79, 0], [0, 0.02, -4.16]]}, {"site": "O9", "mean": -3.08, "tensor": [[-2.62, 0, 0], [0, -4.65, -0.01], [0, -0.02, -1.97]]}], "infrared_active_frequencies_cm-1": [15, 44, 46, 47, 56, 57, 68, 69, 71, 71, 94, 99, 106, 118, 131, 136, 155, 157, 160, 171, 182, 184, 196, 198, 223, 225, 236, 245, 246, 250, 271, 276, 286, 288, 289, 291, 294, 296, 299, 302, 307, 317, 359, 373, 385, 406, 417, 432, 455, 468, 498, 523, 557, 568, 608, 662, 670, 689, 701, 730, 734, 736], "permittivity_that_each_adds": null, "other_optical_frequencies_cm-1": [35, 52, 97, 117, 186, 252, 274, 327, 441, 604], "highest_polar_longitudinal_frequency_cm-1": 818}, "measured": ["Measured on PbZr0.4Ti0.6O3 (alloy, P4mm): refractive index 2.5 (film, at 800 nm, ellipsometry)."], "ground_state": {"method": "r²SCAN", "program": "dft", "energy_above_hull_meV_per_atom": 27, "magnetic_order": "none"}, "notes_on_the_results": {"notes": ["The static permittivity is too unsure to count as a result. A polar vibration, at 15 cm⁻¹, is too near zero to tell whether the crystal would distort, since for such a vibration a real frequency under 20 cm⁻¹ can't be told from an imaginary one. As calculated, the static permittivity would be 446 along a, 134 along b and 18.5 along c, with a mean of 200. The polar vibrations' mean frequency, weighted by what each adds and taken over inverse squares, is only roughly 20 cm⁻¹.", "The lowest optical vibration's kinetic energy is 88% Pb, and the highest one's 86% O and 13% Ti.", "The stiffness against its softest strain is too small, or too uncertain, to tell whether the structure is mechanically stable."]}, "run_times": {"this_property": ["r²SCAN DFPT Γ-point phonons, permittivity and Born charges with their ground state (25 atoms, 40 k-points, further k-points of its own for the field's response): 2.0 min on 16 vCPUs (AMD EPYC).", "r²SCAN DFPT Γ-point phonons with their ground state (25 atoms, 180 k-points): 5.2 min on 16 vCPUs (AMD EPYC).", "Together these used 1.9 vCPU-hours."]}}